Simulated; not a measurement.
{"formula": "Mg2RhIn", "space_group": "P6_3/mmc", "property": "relaxed structure and formation energy", "method": {"name": "r²SCAN", "program": "dft", "known_error": "On alloys and other crystals with few anions or none in our tests, it missed measured formation enthalpies by 0.05 eV per atom and volumes by 1.5% on average. Its competing phases and elements may have used one too. Put on one zero, their energies agreed within 0.13 meV per atom in nine of ten, but about one magnetic run in fifty ended in another state."}, "notes": ["A learned potential took the relaxation's first steps, and DFT finished it. No distortion of lower symmetry was looked for, except any that an order of spins or orbitals brings, so the crystal may be unstable against one.", "The hull is built from a list of measured and predicted phases of these elements, in the same method. Most of those were relaxed by a learned potential and then loosely by DFT, which in a few left the potential's cell as it was.", "In our tests the cohesive energies of 22 transition metals missed by 0.4 eV per atom on average, and a compound carries its elements' errors in proportion.", "The states at the Fermi level are averaged over about 0.1 eV.", "The formation energy is relative to hcp Mg, fcc Rh and tetragonal In.", "Our list of phases has no other structure of this formula, so none was compared."], "values": {"formation_energy_eV_per_atom": -0.403, "energy_above_hull_meV_per_atom": 26, "cohesive_energy_eV_per_atom": 3.22, "band_gap_eV": 0.0, "states_at_fermi_level_per_eV_per_atom": 0.56, "unenhanced_sommerfeld_coefficient_mJ_per_K2_per_mol_of_atoms": 1.32, "density_g_per_cm3": 5.75, "volume_Å3_per_atom": 19.22, "magnetic_order": "none", "dimensions_of_bonding": 3, "is_polar": false, "nearest_neighbours_Å": {"Rh–In": 2.67, "Mg–Rh": 2.72}, "neighbours": {"Mg": "4 Rh (1 at 2.72 and 3 at 3.03 Å), 4 Mg (1 at 2.87 and 3 at 2.96 Å) and 3 In at 3.03 Å", "Rh": "3 In at 2.67 Å and 8 Mg (2 at 2.72 and 6 at 3.03 Å)", "In": "3 Rh at 2.67 Å and 6 Mg at 3.03 Å"}, "lowest_mixture_of_other_formulas": [{"formula": "Mg3RhIn", "space_group": "Cmcm", "share_of_atoms": 0.625, "formation_energy_eV_per_atom": -0.377, "structure_is_by_analogy": true}, {"formula": "MgRhIn", "space_group": "P4_2/mmc", "share_of_atoms": 0.375, "formation_energy_eV_per_atom": -0.513, "structure_is_from": "Alexandria"}], "energy_above_that_mixture_meV_per_atom": 26}, "structure": {"cell": {"a": 4.621, "c": 8.313}, "sites": [["Mg", "4f", "1/3", "2/3", 0.5772], ["Rh", "2c", "1/3", "2/3", 0.25], ["In", "2b", 0, 0, 0.25]], "relaxed_in": "r²SCAN", "before_relaxation": {"source": "a calculated one from the Alexandria database", "space_group": "P6_3/mmc", "cell": {"a": 4.645, "c": 8.401}, "sites": [["Mg", "4f", "1/3", "2/3", 0.5762], ["Rh", "2c", "1/3", "2/3", 0.25], ["In", "2b", 0, 0, 0.25]]}}, "notes_on_the_results": {"notes": ["The relaxed crystal is itself among the listed phases, one from Alexandria.", "No lower state came from starting with parallel or opposed spins."]}, "run_times": {"relaxation_and_ground_state": ["The learned potential PET-MAD, first guess at the structure, which DFT may not use (8 atoms): 16 s on 4 vCPUs (AMD EPYC).", "r²SCAN single point, 7 runs (8 atoms): from 8 s (320 k-points, light settings) to 17 s (320 k-points, spin-polarised, light settings) on 4 vCPUs (AMD EPYC), summing to 73 s.", "r²SCAN single point, 3 runs (16 atoms, spin-polarised, light settings): from 10 s (192 k-points) to 13 s (160 k-points) on 16 vCPUs (AMD EPYC), summing to 34 s.", "r²SCAN relaxation (8 atoms, 320 k-points, 5 steps): 15 s on 4 vCPUs (AMD EPYC).", "r²SCAN single point with band energies (8 atoms, 405 k-points, bands at 128 k-points): 20 s on 4 vCPUs (AMD EPYC).", "Together these used 17 vCPU-minutes."]}}